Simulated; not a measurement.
{"material": "amorphous La₄₄Zr₃₂Al₂₄ oxynitride with 27% N", "family": "amorphous high-κ oxides", "design": {"base": "La", "second": "Zr", "second_percent": 32, "third": "Al", "third_percent": 24, "fourth": null, "fourth_percent": 0, "nitrogen": 27}, "nominal_atomic_percent": {"Al": 9.75, "La": 17.87, "N": 16.04, "O": 43.36, "Zr": 12.99}, "method": "One cell of this glass, which learned potentials quenched from the melt and DFT then relaxed. One cell's values scatter about the glass's. Springs kept the hot anions from pairing. So fast a quench leaves more disorder than a real glass has, and the composition may really crystallise or unmix. VASP then calculated the cells in r²SCAN+rVV10 at one k-point, without spin. A cell counts as relaxed if no force is over 0.15 eV/Å. A learned potential proposes how the ions follow a strain or a field, and directions in which it slides are pinned. That can leave one cell's modulus a fifth too high. The moduli are Voigt's averages, an upper bound. Neighbours are counted within 1.32 times the cation's usual distance to its three nearest anions, and their means are over the cations. The mean bond length averages each kind of bond's median. The formation energy is from the elements' crystals and molecules, whose runs had their own cutoff and k-meshes, with no correction. The electrons' responses are plain r²SCAN's. The spectrum is of independent electrons on a finer mesh, with the empty bands raised by HSE06's shift. Tauc's line is fitted where α is 30,000 to 200,000 per cm, and no gap is given where it ends well below the cells' lowest transitions. The index is at 633 nm, from ε∞ in a finite field, with that spectrum's dispersion.", "check_against_measurements": {"summary": "Against measurements on dense films and bulk glasses of oxides and oxynitrides, this method's mean error, and its root-mean-square error in a change, were: density 1% low and 5% (45 cases); Young's modulus 18% low and 21% (29 cases); index 1% high and 3% (34 cases); dielectric constant κ 3% low and 37% (76 cases); Tauc gap 13% low and 23% (31 cases, and 1 with no value). Over amorphous materials of all sorts, they were 1% high and 2% for 50 bond lengths, and 1% high and 13% for 53 coordination numbers. No formation energy or thermal conductivity was compared.", "properties": {"density": {"bar": "met", "least_change_taken_as_resolved": "12%"}, "Young's modulus": {"bar": "missed, with an error in a change of 21% (23% among films), against a bar of 11% and 64% for predicting no change", "least_change_taken_as_resolved": "26%"}, "refractive index": {"bar": "missed, with an error in a change of 4.1% among films, against a bar of 3.5% and 19% for predicting no change", "least_change_taken_as_resolved": "7%"}, "dielectric constant κ": {"bar": "missed, with an error in a change of 37% (45% among films), against a bar of 15% and 90% for predicting no change", "least_change_taken_as_resolved": "57%"}, "Tauc gap": {"bar": "missed, with an error in a change of 23%, against a bar of 9% and 39% for predicting no change", "least_change_taken_as_resolved": "26%"}, "mean bond length": {"bar": "missed, with an error in a change of 2.7% among films, against a bar of 2% and 22% for predicting no change", "least_change_taken_as_resolved": "4%"}, "mean coordination number": {"bar": "missed, with an error in a change of 13% (15% among films), against a bar of 10% and 69% for predicting no change", "least_change_taken_as_resolved": "17%"}}}, "known_limit": "In the comparison with measurements, five of nine films with much La or Zr had a calculated κ of 1.6 to 1.8 times the measured one, though two of LaLuO₃ had a third too little. So a rise in κ that comes from adding either may not be real.", "atoms_in_the_cell": {"Al": 9, "La": 17, "N": 16, "O": 41, "Zr": 13}, "density_g_per_cm3": 5.463, "youngs_modulus_gpa": 103.138, "mean_coordination": 5.667, "mean_bond_length_angstrom": 2.26, "formation_energy_ev_per_atom": -2.998, "static_dielectric_constant": 23.847, "refractive_index": 2.209, "tauc_gap_ev": 3.614, "bulk_modulus_gpa": 95.579, "shear_modulus_gpa": 39.063, "electronic_dielectric_constant": 4.652, "hse06_gap_between_levels_at_gamma_ev": 3.902, "failures": [], "structure_from_the_learned_potential": {"cubic_cell_side_angstrom": 11.264, "positions_angstrom": {"Al": [[9.485, 9.874, 4.857], [6.477, 2.257, 8.436], [3.7, 7.673, 1.705], [0.21, 4.539, 2.109], [9.411, 8.678, 2.199], [8.57, 3.451, 3.194], [0.846, 7.14, 2.114], [2.461, 5.761, 10.98], [1.18, 11.106, 5.987]], "La": [[2.397, 4.895, 4.741], [6.941, 9.371, 10.743], [4.858, 4.238, 2.176], [8.831, 0.113, 8.004], [6.48, 1.896, 5.176], [5.943, 5.793, 6.125], [3.294, 1.255, 3.708], [3.485, 3.863, 8.601], [8.752, 7.439, 7.934], [2.121, 2.221, 0.518], [4.499, 11.254, 7.978], [6.578, 1.942, 0.315], [3.593, 8.515, 4.623], [6.194, 5.505, 10.008], [8.901, 5.796, 0.6], [10.897, 8.741, 10.602], [3.332, 7.734, 8.288]], "N": [[2.024, 5.844, 9.204], [10.58, 3.672, 8.365], [4.332, 6.52, 3.002], [1.707, 9.366, 9.916], [9.711, 4.864, 2.788], [7.656, 8.458, 1.781], [10.152, 8.463, 3.879], [5.886, 8.666, 4.127], [1.325, 3.423, 3.044], [10.205, 5.886, 6.378], [0.938, 0.679, 2.343], [2.001, 8.558, 2.123], [0.103, 1.099, 10.578], [1.615, 1.604, 5.421], [3.136, 0.396, 10.452], [10.296, 10.083, 1.461]], "O": [[10.435, 2.825, 5.641], [10.903, 10.945, 4.868], [9.581, 1.964, 2.826], [8.018, 3.677, 4.944], [5.348, 0.232, 3.953], [6.723, 11.089, 1.015], [3.583, 7.107, 0.03], [4.82, 5.823, 8.198], [0.645, 6.182, 3.587], [2.222, 10.523, 7.344], [4.403, 3.464, 4.417], [6.584, 5.683, 1.26], [11.232, 0.487, 7.496], [8.3, 4.054, 10.52], [1.659, 4.303, 6.888], [6.728, 0.034, 6.691], [7.589, 5.208, 7.59], [4.686, 9.454, 6.56], [1.289, 5.754, 1.094], [2.144, 1.98, 8.46], [5.727, 3.26, 9.66], [4.74, 9.153, 1.487], [10.972, 3.75, 0.498], [8.999, 9.571, 9.414], [5.203, 2.312, 7.197], [7.674, 7.191, 10.117], [10.465, 6.693, 9.39], [8.833, 9.472, 6.459], [7.743, 6.429, 4.308], [4.124, 2.055, 1.695], [7.967, 10.539, 4.172], [2.088, 10.312, 4.563], [3.312, 6.761, 6.052], [6.614, 0.699, 9.316], [10.488, 7.417, 1.354], [3.393, 4.248, 11.121], [4.719, 9.334, 9.643], [6.991, 3.039, 2.496], [8.01, 2.394, 7.584], [6.698, 7.737, 6.945], [8.812, 1.477, 11.139]], "Zr": [[6.516, 7.102, 2.868], [0.689, 2.452, 7.055], [6.438, 10.194, 2.79], [6.643, 9.442, 5.873], [1.397, 0.12, 9.212], [9.989, 2.935, 10.258], [0.294, 5.486, 8.141], [10.316, 0.764, 1.144], [3.33, 9.797, 11.081], [9.876, 6.374, 4.356], [9.07, 4.018, 6.741], [0.123, 2.032, 3.94], [0.68, 10.029, 3.026]]}}, "structure_relaxed_by_dft": {"cubic_cell_side_angstrom": 11.239, "positions_angstrom": {"Al": [[9.444, 9.87, 4.834], [6.546, 2.271, 8.513], [3.652, 7.64, 1.746], [0.189, 4.396, 1.973], [9.342, 8.662, 2.218], [8.556, 3.433, 3.222], [0.827, 7.097, 2.142], [2.432, 5.763, 10.959], [1.151, 11.069, 5.932]], "La": [[2.417, 4.907, 4.698], [6.961, 9.409, 10.677], [4.753, 4.245, 2.097], [8.876, 0.113, 7.981], [6.304, 1.979, 5.06], [5.888, 5.921, 6.112], [3.218, 1.218, 3.592], [3.526, 3.884, 8.571], [8.726, 7.439, 7.912], [2.093, 2.181, 0.397], [4.496, 0.083, 8.037], [6.517, 1.925, 0.411], [3.577, 8.554, 4.645], [6.192, 5.512, 10.0], [8.888, 5.821, 0.592], [10.873, 8.704, 10.618], [3.339, 7.771, 8.275]], "N": [[2.045, 5.88, 9.182], [10.673, 3.691, 8.329], [4.276, 6.472, 3.04], [1.722, 9.281, 9.879], [9.751, 4.818, 2.784], [7.6, 8.38, 1.78], [10.111, 8.456, 3.878], [5.898, 8.549, 4.195], [1.351, 3.4, 2.984], [10.189, 5.873, 6.388], [0.925, 0.677, 2.264], [1.96, 8.539, 2.057], [0.034, 1.007, 10.419], [1.617, 1.585, 5.357], [3.106, 0.34, 10.407], [10.188, 10.078, 1.447]], "O": [[10.468, 2.866, 5.633], [10.848, 10.955, 4.813], [9.553, 1.956, 2.796], [8.037, 3.558, 4.998], [5.259, 0.13, 3.968], [6.668, 11.039, 1.05], [3.586, 7.068, 0.077], [4.817, 5.844, 8.209], [0.714, 6.284, 3.7], [2.143, 10.355, 7.266], [4.376, 3.417, 4.346], [6.541, 5.625, 1.256], [11.227, 0.496, 7.421], [8.293, 4.107, 10.508], [1.744, 4.297, 6.871], [6.806, 0.192, 6.639], [7.581, 5.226, 7.548], [4.686, 9.58, 6.551], [1.224, 5.715, 1.086], [2.285, 1.881, 8.359], [5.727, 3.234, 9.744], [4.672, 9.135, 1.583], [10.941, 3.588, 0.417], [9.012, 9.548, 9.376], [5.32, 2.444, 7.234], [7.665, 7.206, 10.125], [10.44, 6.686, 9.389], [8.818, 9.469, 6.439], [7.758, 6.32, 4.284], [4.115, 2.039, 1.599], [7.921, 10.484, 4.134], [2.048, 10.299, 4.485], [3.398, 6.767, 6.043], [6.538, 0.651, 9.311], [10.447, 7.408, 1.411], [3.345, 4.242, 11.089], [4.73, 9.304, 9.648], [6.943, 3.036, 2.571], [8.247, 2.473, 8.052], [6.649, 7.844, 7.005], [8.721, 1.453, 11.084]], "Zr": [[6.495, 7.022, 2.888], [0.769, 2.458, 7.033], [6.376, 10.101, 2.789], [6.626, 9.532, 5.873], [1.393, 0.021, 9.128], [9.851, 2.888, 10.102], [0.33, 5.513, 8.119], [10.266, 0.78, 1.08], [3.319, 9.726, 11.082], [9.911, 6.358, 4.351], [9.067, 4.011, 6.772], [0.105, 2.05, 3.926], [0.636, 10.002, 2.97]]}}, "run_times": ["melt and quench on the learned potential PET-MAD-S 1.6 (with VASP's single points, to correct its pressure), 6 runs (96 to 101 atoms): 5,329 to 7,775 s each on 4 vCPUs (AMD EPYC).", "r²SCAN+rVV10 relaxation in VASP, 6 runs (96 to 101 atoms): 376 to 2,618 s each on 16 vCPUs (AMD EPYC, Intel Xeon).", "r²SCAN response to a field in VASP, 4 runs (96 to 101 atoms): 1,990 to 3,060 s each on 16 vCPUs (AMD EPYC, Intel Xeon).", "r²SCAN+rVV10 force constants in VASP, 4 runs (96 to 101 atoms): 588 to 921 s each on 16 vCPUs (AMD EPYC, Intel Xeon).", "r²SCAN+rVV10 elastic constants in VASP, 6 runs (96 to 101 atoms): 1,034 to 1,710 s each on 16 vCPUs (AMD EPYC, Intel Xeon).", "HSE06 levels in VASP, 4 runs (96 to 101 atoms): 335 to 562 s each on 16 vCPUs (AMD EPYC, Intel Xeon).", "r²SCAN optical spectrum in VASP, 4 runs (96 to 101 atoms): 935 to 1,139 s each on 16 vCPUs (AMD EPYC, Intel Xeon)."]}